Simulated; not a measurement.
{"defect": "one of the stack's own Si–Si bonds", "passivant": "Cl", "place": "1.6 Å into the Si from interface 1, Si(001) under SiO₂", "stack": "SiO₂ on Si(001) (model 3)", "series": ["the passivants of one bond (at Si89–Si104, one of the stack's own Si–Si bonds) in a stack of SiO₂ on Si(001) (model 3), by the passivant"], "model": "The clean cell has 208 atoms and is 10.9 × 10.9 Å in the plane. It repeats 18 Å of Si and 12 Å of amorphous SiO₂, with no vacuum. In the plane the Si has r²SCAN's lattice constant (a = 5.444 Å). The film is one small, fully bonded network of about 2.2 g/cm³, which stands in for the glass. The channel's atoms with one, two and three bonds to O number 2, 5 and 2 at interface 1, and 2, 5 and 0 at interface 2. The cell is one of 48 networks that were annealed by switching bonds under a model of springs, with six H atoms on chosen sorts of site. The learned potential PET-MAD relaxed the lowest, and r²SCAN chose among eight for a low energy, a clean gap, a small field in the channel and a usual density. The cell was aged until 47 anneals and pushes with PET-MAD proposed nothing that r²SCAN put 0.01 eV lower. r²SCAN then relaxed its atoms and its period. A real interface has many local structures, and this is only one. The disorder of so small a cell leaves a built-in field of about 0.5 V/nm in the film, in HSE06, which shifts its levels with depth.", "method": "Plane-wave PAW DFT in our DFT code, with waves that fade out about a cutoff of 510 eV and end at 561, the one k-point (¼, ¼, ¼) and 0.01 eV of Gaussian smearing. The meta-GGA r²SCAN and the screened hybrid HSE06 each relaxed all the atoms, at a fixed lattice. The learned potential PET-MAD, which knows no charge, relaxed 44 starts of the bare defect and 84 with the passivant, and proposed their forms. Rough neutral single points, and then the relaxed states' orbitals, suggested which charges could be stable with the Fermi level between about -1.6 and 2.7 eV on HSE06's scale below. No charge past ±4 was tried, nor past ±2 in a cell that differs from the clean one only by an O atom or an added H. r²SCAN relaxed the likeliest forms, and any that were built by rule, with the charge +2, +1 or 0 when bare and +1, 0 or −1 with the passivant. In each charge that the bare defect or the passivated one held, it also relaxed any new form among the lowest two that another learned potential found from those forms and 32 or more distortions. For the bare and the passivated defect that search had two rounds, whose starts and forms are counted together, repeats included. The second had more and other distortions, and handed up to twice as many forms to r²SCAN. HSE06 relaxed the lowest of them, and further starts. Each charge's lowest state was then solved again with a free spin and a search for lower electronic states. A charge counts only if it stays at the defect, and its periodic images are removed by this study's own solution of Komsa and Pasquarello's model for layered dielectrics. The single points are only of the charges that HSE06 holds. So small a cell can't show a shallow level. A layer's band edges are calculated apart, in the same functional on a k-mesh, and lined up by the potential at its inner atoms. They are the bulk material's, and lack a thin layer's confinement, though a monolayer's are those of the lone sheet. A crystal's have r²SCAN's shift from spin–orbit coupling, which nothing else has, and a glass's lie in the tails of its bands. No energy has vibrations or temperature.", "known_errors": "Against 10 measured activation energies of H₂'s reaction with dangling bonds and of the H's loss, with zero-point terms, HSE06 was 0.35 eV off on average (16% of their size). That missed our marks, but beat predicting no change between like cases. The others' mean misses were: HISS 0.36 eV (17%), r²SCAN 0.39 eV (18%). At the Si and Ge of a channel, its barriers counted from H₂ in the gas were on average 0.33 eV too low (21%), and its energies to free an H atom 0.48 eV too high (18%). Some of the measured barriers count from H₂ dissolved in the oxide, which could move that first error by 0.1 eV (6%) either way. Those are all in Si, SiGe, SiC or SiO₂, and no other material's, passivant's or step's energy was checked. r²SCAN's anharmonic X–H stretches were on average 2.6% from 12 measured ones, some of them on free surfaces. That failed our check, as it did no better between like cases than predicting no change. Against 10 measured levels of dangling bonds at Si and SiC under SiO₂, HSE06 was 0.58 eV off on average (28% of the gap). That failed our check, as it did no better between like cases than predicting no change. On Si its +1/0 levels were on average 0.31 eV too low (28%), and its 0/−1 levels 0.13 eV too high (12%). On SiC those of a C adatom over a second-layer C, which may not be the measured centre, were 2.01 eV too high (62%). Against 46 measured levels of main-group defects in bulk crystals, placed in the middle of such stacks' channels, HSE06 gave a value for 43, and was 0.13 eV off on average (7% of the gap). That missed our marks, but beat predicting no change between like cases. Against 24 measured levels of transition metals placed likewise, HSE06 was 0.18 eV off on average (13% of the gap). That passed our check. Against 9 measured levels in insulators, which are less surely assigned, HSE06 gave a value for 7, and was 0.54 eV off on average (8% of the insulator's calculated gap), mostly too low. That missed our marks, but beat predicting no change between like cases. Against 36 measured valence offsets at insulators, HSE06 was 0.73 eV off on average (36% of their size), mostly too low. That missed our marks, but beat predicting no change between like cases. HSE06's isotropic hyperfine couplings were a median of 22% from 9 measured ones. That missed our marks, but beat predicting no change between like cases. This stack's HSE06 barrier for holes from Si into amorphous SiO₂, as a mean over its interfaces, is 0.69 eV (15%) under the median of 4 laboratories' measurements. This stack's HSE06 barrier for electrons from the valence edge of Si into amorphous SiO₂, as a mean over its interfaces, is 0.55 eV (13%) under the median of 2 laboratories' measurements. A 4×4 k-mesh moved r²SCAN's formation energies of seven defects by up to 0.03 eV (about 1%) in a stack on Si that is 12 Å wide, and a Si vacancy's by 0.18 eV (about 5%) in one of 11 Å. The search for forms had one round unless the method says two, and it can miss a lower one, above all in a glass. After one round, a harder search put some charge over 0.1 eV lower in r²SCAN in 18 of 70 random defects, by 0.55 eV on average (19% of those formation energies) and up to 1.3. After two, a third round did so in 8 of 50 others, by 0.47 eV on average (23% of those formation energies) and up to 1.0. A state with fewer than two unpaired electrons had our DFT code's light search for lower electronic states, and its standard one lowered none of 180 such states. In 139 defects, VASP's r²SCAN levels on the same structures differed by 0.02 eV on average (0.8% of the first layer's HSE06 gap). In 73 cases drawn at random, a wider search from another seed found a passivated form over 0.1 eV lower in r²SCAN for 21, by up to 3.44 eV (74% of its binding energy). In 69 cases, VASP's r²SCAN binding energy on the same structures differed by 0.03 eV on average (0.5%).", "notes": ["In HSE06's charge +1 the passivant has left the defect's own atoms, and bonds to Si103 and Si125.", "In HSE06's charge 0 the passivant has left the defect's own atoms, and bonds to Si125.", "In HSE06's charge −1 the passivant has left the defect's own atoms, and bonds to Si125.", "In HSE06's charge +1 and 0 the named bond is still whole, and another has broken.", "Bare: At a level outside the gap of Si, one of the two charges would in time give its carrier to those bands. It stays at the defect here, since this thin cell's gap is wider or its own atoms hold it.", "With the passivant: In charge +1 the atoms ended in different forms in HSE06 and r²SCAN, so part of their difference is one of structure.", "With the passivant: In charge 0 it lies 0.4 Å into the Si from interface 1, Si(001) under SiO₂.", "With the passivant: In charge −1 it lies 0.4 Å into the Si from interface 1, Si(001) under SiO₂."], "conventions": "Edges, levels and orbitals count from each functional's own valence edge of Si, where that layer comes nearest to the bare defect. A built-in field makes that edge vary with depth, which moves any energy that changes the charge. A binding energy is what it takes to remove the passivant, and a reaction energy is negative where passivation gives energy off. An energy at an edge or at mid-gap has the Fermi level there in Si, and each defect in its lowest held charge. Atoms keep their numbers in the clean stack, added ones follow those, and z runs across the layers. Each near atom is at its periodic image nearest the defect, so a bond may cross the cell's edge. An IAO charge is an atom's charge in our DFT code's intrinsic atomic orbitals.", "band_edges_eV": {"HSE06": {"Si": {"valence": 0.0, "conduction": 1.13}, "amorphous SiO₂": {"valence": -3.42, "conduction": 4.05}}, "HISS": {"Si": {"valence": 0.0, "conduction": 1.41}, "amorphous SiO₂": {"valence": -3.92, "conduction": 4.62}}, "TASK": {"Si": {"valence": 0.0, "conduction": 1.0}, "amorphous SiO₂": {"valence": -3.24, "conduction": 5.26}}, "r²SCAN": {"Si": {"valence": 0.0, "conduction": 0.76}, "amorphous SiO₂": {"valence": -2.84, "conduction": 3.52}}, "G₀W₀ from HSE06, in the bulk crystal, on HSE06's scale, with no like correction to the defect's levels": {"known_error": "G₀W₀'s edges aren't shown to be better than the hybrids'. It has no vertex terms or vibrations, its gap of Si is 1.41 eV, or 26% over the 1.12 measured at room temperature, and a start from r²SCAN made seven crystals' gaps 6 to 15% narrower.", "Si": {"valence": -0.55, "conduction": 0.86}}}, "binding_energy_eV": {"against a free Cl atom": {"with both in charge +1": {"HSE06": 2.66, "HISS": 2.72, "r²SCAN": 2.86}, "with both in charge 0": {"HSE06": 1.41, "HISS": 1.48, "r²SCAN": 1.7}, "at the valence edge": {"HSE06": 1.67, "HISS": 1.85, "r²SCAN": 1.7}, "at mid-gap": {"HSE06": 1.41, "HISS": 1.48, "r²SCAN": 1.7}, "at the conduction edge": {"HSE06": 1.79, "HISS": 1.79, "r²SCAN": 1.99}}}, "reaction_energy_at_mid-gap_eV": {"exchanging atoms with Cl₂ molecules": {"HSE06": -0.1, "HISS": -0.28, "r²SCAN": -0.4}, "from HCl, giving off 1/2 H₂": {"HSE06": 0.88, "HISS": 0.74, "r²SCAN": 0.56}}, "effect on the gap of Si": {"bare, it is neutral across the gap; with the passivant, it has a deep level in the gap": ["HSE06", "HISS", "TASK", "r²SCAN"]}, "lowest_held_charges_as_the_Fermi_level_rises_through_that_gap": {"bare": {"HSE06": ["0"], "HISS": ["0"], "TASK": ["0"], "r²SCAN": ["0"]}, "passivated": {"HSE06": ["+1", "0", "−1"], "HISS": ["+1", "0", "−1"], "TASK": ["0", "−1"], "r²SCAN": ["0", "−1"]}}, "charge_transition_levels_eV": {"bare": {"+2/+1, which are never the lowest together in HSE06": {"HSE06": -0.11, "HISS": 0.01, "TASK": -0.56}, "+2/0": {"HSE06": -0.56, "HISS": -0.43, "TASK": -1.08}, "+1/0, which are never the lowest together in HSE06": {"HSE06": -1.0, "HISS": -0.88, "TASK": -1.6, "r²SCAN": -1.22}}, "passivated": {"+1/0": {"HSE06": 0.26, "HISS": 0.36, "TASK": -0.18, "r²SCAN": -0.05}, "0/−1": {"HSE06": 0.74, "HISS": 1.11, "TASK": 0.63, "r²SCAN": 0.47}}}, "agreement_of_the_functionals": {"spread_of_the_binding_energy_at_mid-gap": "0.29 eV, or 21% of HSE06's binding energy", "all_give_the_reaction_with_the_elements_one_sign": true}, "bare_at_mid-gap_in_HSE06": [{"charge": "0", "net_spin_moment_mu_B": 0, "atoms": [{"atom": "Si89", "bonds_angstrom": {"O107": 1.638, "Si83": 2.319, "Si104": 2.34, "Si86": 2.341}, "bond_angles_degrees": [100.9, 103.1, 106.3, 112.6, 112.6, 120.1], "iao_charge": 0.47, "iao_charge_in_the_clean_stack": 0.47}, {"atom": "Si104", "bonds_angstrom": {"O196": 1.639, "O144": 1.647, "Si96": 2.308, "Si89": 2.34}, "bond_angles_degrees": [104.8, 107.4, 107.5, 108.1, 109.6, 119.2], "iao_charge": 1.03, "iao_charge_in_the_clean_stack": 1.03}], "distances_across_the_defect_angstrom": {"Si89–Si104": 2.34}, "largest_move_of_a_host_atom_angstrom": {"within 5 Å": 0.0, "beyond": 0.0}, "included_correction_for_periodic_images_eV": 0.0}], "passivated_in_HSE06": [{"charge": "+1", "net_spin_moment_mu_B": 0, "atoms": [{"atom": "Cl209", "bonds_angstrom": {"Si125": 2.086, "Si103": 2.391}, "bond_angles_degrees": [127.1], "iao_charge": -0.15}, {"atom": "Si89", "bonds_angstrom": {"O107": 1.636, "Si83": 2.323, "Si86": 2.345, "Si104": 2.35}, "bond_angles_degrees": [100.2, 103.0, 107.9, 110.8, 113.2, 119.9], "iao_charge": 0.48, "iao_charge_in_the_clean_stack": 0.47}, {"atom": "Si104", "bonds_angstrom": {"O196": 1.649, "O144": 1.652, "Si96": 2.317, "Si89": 2.35}, "bond_angles_degrees": [99.6, 107.3, 107.5, 109.4, 110.6, 121.5], "iao_charge": 1.03, "iao_charge_in_the_clean_stack": 1.03}, {"atom": "Si103", "bonds_angstrom": {"Si96": 2.299, "Si95": 2.335, "Cl209": 2.391, "Si105": 2.456}, "bond_angles_degrees": [70.9, 103.4, 103.7, 121.8, 124.0, 129.0], "iao_charge": 0.15, "iao_charge_in_the_clean_stack": -0.19}, {"atom": "Si125", "bonds_angstrom": {"O201": 1.59, "O152": 1.606, "O191": 1.61, "Cl209": 2.086}, "bond_angles_degrees": [95.5, 103.4, 104.9, 111.7, 113.3, 124.0], "iao_charge": 1.73, "iao_charge_in_the_clean_stack": 1.49}], "distances_across_the_defect_angstrom": {"Si89–Si104": 2.35}, "new_bonds_angstrom": {"Si103–Cl209": 2.39, "Si125–Cl209": 2.09}, "broken_bonds_angstrom": {"Si103–Si125": 4.01}, "largest_move_of_a_host_atom_angstrom": {"within 5 Å": 0.93, "beyond": 0.32}, "included_correction_for_periodic_images_eV": 0.06}, {"charge": "0", "net_spin_moment_mu_B": 1, "atoms": [{"atom": "Cl209", "bonds_angstrom": {"Si125": 2.062}, "iao_charge": -0.26}, {"atom": "Si89", "bonds_angstrom": {"O107": 1.638, "Si83": 2.323, "Si86": 2.343, "Si104": 2.344}, "bond_angles_degrees": [101.4, 102.1, 107.5, 111.1, 113.0, 120.1], "iao_charge": 0.47, "iao_charge_in_the_clean_stack": 0.47}, {"atom": "Si104", "bonds_angstrom": {"O196": 1.644, "O144": 1.66, "Si96": 2.315, "Si89": 2.344}, "bond_angles_degrees": [100.8, 107.4, 107.5, 110.9, 111.1, 118.7], "iao_charge": 1.03, "iao_charge_in_the_clean_stack": 1.03}, {"atom": "Si103", "bonds_angstrom": {"Si96": 2.287, "Si95": 2.311, "Si105": 2.398}, "bond_angles_degrees": [104.3, 116.2, 120.0], "iao_charge": -0.12, "iao_charge_in_the_clean_stack": -0.19}, {"atom": "Si125", "bonds_angstrom": {"O201": 1.611, "O191": 1.622, "O152": 1.626, "Cl209": 2.062}, "bond_angles_degrees": [95.7, 99.8, 107.8, 116.0, 116.5, 120.1], "iao_charge": 1.68, "iao_charge_in_the_clean_stack": 1.49}], "distances_across_the_defect_angstrom": {"Si89–Si104": 2.34}, "new_bonds_angstrom": {"Si125–Cl209": 2.06}, "broken_bonds_angstrom": {"Si103–Si125": 3.61}, "largest_move_of_a_host_atom_angstrom": {"within 5 Å": 1.12, "beyond": 0.49}, "hirshfeld_spins": {"Si103": 0.54}, "hyperfine_couplings_MHz": [{"atom": "Si103", "isotope": "Si-29", "isotropic": -248.5, "principal_values": [-389.1, -179.0, -177.4]}, {"atom": "Si87", "isotope": "Si-29", "isotropic": -41.2, "principal_values": [-49.8, -37.8, -36.0]}, {"atom": "Si84", "isotope": "Si-29", "isotropic": -34.5, "principal_values": [-44.8, -29.9, -28.8]}, {"atom": "Cl209", "isotope": "Cl-35", "isotropic": 14.1, "principal_values": [9.5, 9.7, 23.2]}], "included_correction_for_periodic_images_eV": 0.0, "near_atoms_angstrom": {"Si104": [0.08, 0.28, -0.47], "O196": [0.71, -0.59, 0.77], "O144": [-0.94, 1.46, 0.09], "Si96": [-1.05, -1.2, -1.86], "Si131": [1.4, -1.8, 1.61], "Si89": [1.54, 1.29, -1.99], "Si101": [-1.99, 2.64, -0.41], "Cl209": [-1.62, -1.56, 2.46], "Si103": [-2.57, -2.24, -0.51], "O191": [0.5, -3.18, 1.8], "O107": [2.58, 2.34, -1.29], "O174": [-3.48, 0.42, 1.71], "Si97": [2.36, 3.45, -0.13], "Si105": [-4.0, -0.94, 0.91], "Si86": [0.28, 2.72, -3.35], "Si125": [-0.94, -3.51, 2.45], "Si83": [2.98, -0.03, -3.27], "O152": [-1.81, -4.67, 1.71], "O200": [-4.56, -1.96, 2.08], "Si95": [-3.62, -3.75, -1.91], "O201": [-0.96, -3.82, 4.03], "Si117": [-4.52, -1.88, 3.7], "O198": [-3.47, -2.94, 4.37]}}, {"charge": "−1", "net_spin_moment_mu_B": 0, "atoms": [{"atom": "Cl209", "bonds_angstrom": {"Si125": 2.317}, "iao_charge": -0.4}, {"atom": "Si89", "bonds_angstrom": {"O107": 1.638, "Si83": 2.32, "Si86": 2.333, "Si104": 2.334}, "bond_angles_degrees": [100.9, 102.7, 107.1, 112.4, 113.5, 119.0], "iao_charge": 0.47, "iao_charge_in_the_clean_stack": 0.47}, {"atom": "Si104", "bonds_angstrom": {"O196": 1.628, "O144": 1.653, "Si96": 2.306, "Si89": 2.334}, "bond_angles_degrees": [105.8, 108.0, 108.3, 109.5, 111.3, 113.7], "iao_charge": 1.04, "iao_charge_in_the_clean_stack": 1.03}], "distances_across_the_defect_angstrom": {"Si89–Si104": 2.33}, "new_bonds_angstrom": {"Si125–Cl209": 2.32}, "largest_move_of_a_host_atom_angstrom": {"within 5 Å": 0.6, "beyond": 0.25}, "included_correction_for_periodic_images_eV": 0.09}], "higher_forms_with_the_passivant": {"charge +1": {"r²SCAN": [{"eV_higher": 0.4, "net_spin_moment_mu_B": 0, "new_bonds_angstrom": {"Si89–Cl209": 2.23, "Si104–Cl209": 2.15}, "broken_bonds_angstrom": {"Si89–Si104": 3.52}}, {"eV_higher": 0.45, "net_spin_moment_mu_B": 0, "new_bonds_angstrom": {"Si103–Cl209": 2.3, "Si105–Cl209": 2.17}, "broken_bonds_angstrom": {"Si103–Si105": 3.76}}, {"eV_higher": 1.45, "net_spin_moment_mu_B": 0, "new_bonds_angstrom": {"Si93–O144": 1.64, "Si125–Cl209": 2.06}, "broken_bonds_angstrom": {"Si93–Si101": 3.11, "Si103–Si125": 3.88, "Si104–O144": 3.52}}]}, "charge −1": {"r²SCAN": [{"eV_higher": 0.59, "net_spin_moment_mu_B": 0, "new_bonds_angstrom": {"Si89–Si96": 2.39, "Si103–Si104": 2.39}, "broken_bonds_angstrom": {"Si89–Si104": 3.52, "Si96–Si103": 3.67}}]}}, "binding_energy_in_a_second_code_eV": {"about": "r²SCAN single points on the same structures, against a free Cl atom, with both cells in charge 0 and no correction for their images.", "VASP 6.6.1": 1.68, "our DFT code": 1.7}, "run_times": ["r²SCAN relaxation in our DFT code, 15 runs (208 atoms): 37 to 203 s each on 16 vCPUs (AMD EPYC).", "search of the defect's forms with the learned potential PET-MAD, 4 runs (208 to 209 atoms): 201 to 527 s each on 16 vCPUs (AMD EPYC).", "r²SCAN single point with a search for lower states in our DFT code, 6 runs (208 atoms): 67 to 500 s each on 16 vCPUs (AMD EPYC).", "r²SCAN rough single points on the proposed forms in our DFT code, 9 runs (208 to 209 atoms): 13 to 156 s each on 16 vCPUs (AMD EPYC, AMD EPYC 9755, Intel Xeon).", "relaxations with a learned potential, and not DFT, 10 runs (208 to 209 atoms): 6 to 14 s each on one shared H100.", "HSE06 relaxation in our DFT code (208 atoms): 17 s on one H200.", "HSE06 single point with a search for lower states in our DFT code, 3 runs (208 atoms): 25 to 27 s each on one H200.", "HSE06 relaxation in our DFT code, 6 runs (208 to 209 atoms): 14 to 34 s each on one H100.", "HSE06 single point with a search for lower states in our DFT code, 4 runs (208 to 209 atoms): 26 to 30 s each on one H100.", "HISS single point with a search for lower states in our DFT code, 4 runs (208 atoms): 44 to 50 s each on one H200.", "TASK single point with a search for lower states in our DFT code, 4 runs (208 atoms): 72 to 196 s each on 16 vCPUs (AMD EPYC).", "r²SCAN relaxation in our DFT code, 19 runs (208 to 209 atoms): 10 to 17 s each on one H100.", "r²SCAN single point with a search for lower states in our DFT code, 3 runs (209 atoms): 12 s each on one H100.", "HISS single point with a search for lower states in our DFT code, 3 runs (209 atoms): 41 to 42 s each on one H100.", "TASK single point with a search for lower states in our DFT code, 3 runs (209 atoms): 10 to 13 s each on one H100."]}